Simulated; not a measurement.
{"formula": "XeF2", "space_group": "I4/mmm", "property": "effective masses", "method": {"name": "r²SCAN+rVV10 without spin–orbit coupling or phonons, as the bare bands' conductivity masses, averaged over each edge's carriers at 300 K", "program": "The DFT code and BoltzTraP2 26.3.1", "known_error": "We have no test on crystals of molecules, whose masses depend strongly on the functional, and whose real carriers often hop as small polarons."}, "notes": ["A carrier's mass is the harmonic mean over directions.", "The distance to the next band is the least at one k-point, among the states within 0.1 eV of the edge.", "Spin–orbit coupling on its heavy atoms can change the masses markedly.", "Coordinates of k are in the reciprocal axes of the conventional cell.", "The remaining notes are on the crystal's structure and ground state.", "In a crystal of molecules, the gap in r²SCAN+rVV10 was typically 35 to 45% narrower than by G₀W₀ in our tests.", "With spin–orbit coupling a gap in r²SCAN+rVV10 is usually too narrow, so it needn't be nearer the real one than the gap without."], "values": {"electron_mass_mₑ": 1.6, "electron_masses_by_direction_mₑ": {"in the ab plane": 1.5, "along c": 2.0}, "electron_density_of_states_mass_mₑ": 2.4, "effective_density_of_conduction_states_at_300_K_per_cm3": 9.2e+19, "conduction_bottom_at": "near k = (0, 0, 0.75)", "distance_to_the_next_conduction_band_eV": 4.76, "hole_mass_mₑ": 2.1, "hole_masses_by_direction_mₑ": {"in the ab plane": 2.7, "along c": 1.4}, "hole_density_of_states_mass_mₑ": 3.3, "effective_density_of_valence_states_at_300_K_per_cm3": 1.5e+20, "valence_top_at": "zone-boundary point k = (0, 0, 1)", "distance_to_the_next_valence_band_eV": 0.0}, "structure": {"cell": {"a": 4.147, "c": 7.029}, "sites": [["Xe", "2a", 0, 0, 0], ["F", "4e", 0, 0, 0.2865]], "relaxed_in": "r²SCAN+rVV10", "starting_structure": "a measured one from the Crystallography Open Database"}, "ground_state": {"method": "r²SCAN+rVV10", "program": "dft", "energy_above_hull_meV_per_atom": 0, "magnetic_order": "none"}, "notes_on_the_results": {"notes": ["Two bands meet at the valence top, to within 5 meV.", "The remaining notes are on the crystal's structure and ground state.", "Its volume ends 7% smaller than in the measured structure from which it began. The calculation leaves out thermal and zero-point expansion.", "An estimate puts this formula's other structure higher. It rests on a stored DFT result in the DFT code's r²SCAN, shifted by a fit to the scale of the DFT code's r²SCAN+rVV10. Only the shift depends on a structure that a learned potential relaxed."]}, "run_times": {"this_property": ["r²SCAN+rVV10 single point with band energies, 6 runs (3 atoms, 144 k-points): from 3 s (bands at 84 k-points) to 8 s (bands at 320 k-points) on 4 vCPUs (AMD EPYC), summing to 34 s.", "BoltzTraP2, band interpolation and Boltzmann transport (3 atoms, 3 bands, 421 irreducible k-points): 8 s on 4 vCPUs (AMD EPYC).", "Together these used 2.8 vCPU-minutes."]}}